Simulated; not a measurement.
{"property": "capture of carriers at a defect's level", "host": "α-Al₂O₃", "formula": "Al2O3", "space_group": "R-3c", "defect": "Cl on a site of O next to Ga on a site of Al", "symbol": "Cl_O–Ga_Al", "level": "(+1/0)", "series": ["Capture at the levels of Cl_O–Ga_Al in α-Al₂O₃", "Capture at the (+1/0) level of Cl_O in α-Al₂O₃, alone and with a neighbouring defect", "Capture at the (+1/0) level of Ga_Al in α-Al₂O₃, alone and with a neighbouring defect"], "method": "Every value is calculated by DFT, and not measured, in our plane-wave PAW DFT code. Each is under its method's name: the screened hybrid HSE06; DD-r²SCAN, which is r²SCAN with a share of 1/ε∞ = 0.322 of unscreened exact exchange; the middle-range hybrid HISS; or plain r²SCAN, whose gap is too narrow. The cell has 190 sites, on r²SCAN's lattice, with one mean-value k-point and smooth cutoffs centred on 510 eV (HSE06 and HISS) and 540 eV (DD-r²SCAN and r²SCAN). Each charge's start came from a search of many sites, shapes and spins in r²SCAN and HSE06, on an earlier build. HSE06 relaxed those starts. To find two states that a downhill path joins, one charge's structure is then given the other charge and relaxed. Each method relaxed both states at those spins, and followed each along the line through the minima, with closed shells kept unpolarised. Lower electronic states were searched for at both minima's structures, and not at the other points. The points take a looser SCF tolerance than the default, which moved a test's energy by under 0.2 meV. Where the carrier leaves its orbital on the defect, the difference of the two curves is extended as a straight line. Levels have Kumagai and Oba's correction (Phys. Rev. B 89, 195205), and count from that method's own band edges. The ions beyond the cell are added, as a second vibration that a point charge displaces, to the relaxation energies, Huang–Rhys factors, light, barriers and cross-sections. Cross-sections follow Alkauskas, Yan and Van de Walle (Phys. Rev. B 90, 075202), on each method's anharmonic curves. All take HSE06's electron–phonon coupling with the bands within 26 meV of the edge, uncorrected for the cell's charge, and a point charge's Sommerfeld factor at HSE06's harmonic mean mass. That analysis is by our own code. There is no spin–orbit coupling, dispersion term, vibrational entropy or narrowing of the gap by vibrations.", "lab_check": {"result": "This kind missed most of the marks that were set before it was compared with measurements. Only its levels passed. The figures are HSE06's, mostly for Si, Ge and GaN, and no gate oxide or silicon nitride was checked.", "levels": "Passed in HSE06 and DD-r²SCAN, and missed in the other two. 55 of 57 were found, and missed by 0.13 eV on average (10% of the gap), and by up to 0.67. DD-r²SCAN's missed by 0.13, HISS's by 0.18 and r²SCAN's by 0.28. Differences within a host missed by 0.14 eV, which is 90% of their mean size, though those over 0.2 eV had the right sign in 93% of pairs. The only three in oxides (Ga₂O₃ and ZnO) were all about 0.4 eV too shallow (34 to 71% of their depth). HSE06's gaps of GaN and AlN are 8% too narrow, and the other hybrids' 5 to 16% too wide. Oxides' gaps may be further off.", "relaxation_energies": "Missed. 20 were too large by 0.17 eV on average (53% of the measured mean), as an offset and not a factor, and the other hybrids' were larger still. In GaN about 0.07 eV of that comes from how the measured ones are defined. Changes within a host were good to 28%, and those over 0.1 eV had the right sign in 96% of pairs. Ten phonon energies were 37% too low, largely as they leave out the ions beyond the cell.", "light": "Missed. All 16 energies were too low, by 0.45 eV on average (17%; DD-r²SCAN's missed by 12% and HISS's by 11%) and by up to 1.3 in ZnO, though changes over 0.2 eV within a host all had the right sign. Ten widths in GaN were within 11% on average, but their order was unreliable.", "cross_sections": "Missed badly. 30 of 44 got a value. The 16 that release under three times their relaxation energy were off by a median factor of 10, and by up to 10⁵. The other 14 were off by a median factor of about 6,000, and by up to 10¹⁰ or more, nearly all too low, as were all 7 at attractive centres.", "barriers": "Missed. The cross-sections' own had a value for only 11, which missed by 0.02 eV on average, or as much as their size. Of the 16 classical barriers on the curves, 8 were under 0.1 eV, and the rest were 0.12 to 2.3 eV. So a high barrier or a small cross-section here doesn't show that the real capture is slow."}, "known_error": "A random sample, of 69 levels of 25 defects, was repeated in HSE06 in a cell about twice as large, at one k-point. In gaps over 2 eV the levels moved by 0.3% of the gap on average, the relaxation energies by 1.5% of their mean and the barriers by 5% of theirs. In narrower gaps those were 1.3%, 7% and 27%, the last mostly in a few cases. Cross-sections typically moved under twofold, but at worst by over 10⁵ (in Ge). By the later, fuller set of those repeats, about one in nine distances between the minima, and one in seven Huang–Rhys factors, moved by 10% or more. Searching 26 crossings in all coordinates changed their barriers by about 20% of their mean, and lowered 5 by over 0.1 eV. In a small cell, VASP's HSE06 repeated 172 sums of the two relaxation energies to 0.3% of their mean in the wider gaps, and to 0.5% in the narrower. In one more it ended in another electronic state, and was 55% higher. A barrier that rests on an extended curve is rough. Searching 61 defects again, with three times the random moves, found a lower state at 7 of their 183 stable charges (4%).", "definitions": "Q is the mass-weighted distance along the straight line from the higher charge's minimum (x = 0) to the lower's (x = 1). A charge's relaxation energy is its energy at the other's structure above its own minimum. Its phonon energy is from the cell's curvature along Q about that minimum, and its Huang–Rhys factor counts the phonons in its relaxation. A barrier on the curves is the least classical energy at which the two states meet, with the carrier at its band's edge. Tunnelling or a crossing off the line can make a real activation energy far lower, and a repulsive centre's field adds to it. Marcus's is (released − λ)²/4λ, for the mean relaxation energy λ, where the two are within twofold. A capture is inverted if it releases more than the final charge's relaxation energy. Light's energies are vertical ones, between the level and that band's edge. They're given where they lie in the gap and both charges keep the carrier on the defect, and don't show that it glows. A width is at half height, for a Gaussian. It takes one vibration along the line for all those in the cell, and so is narrower than they would give wherever soft and stiff ones both take part. A cross-section is for direct capture by many phonons alone, into one final structure, and is the coefficient over √(3kT/m), with the density-of-states mass. It leaves out capture through excited or hydrogen-like states, other vibrations, Auger capture and light, so a real one can be far larger. The carrier is taken to be in its band, though many oxides trap holes by themselves. A host's atom between the sites, with an empty site beside it, has sometimes just swung aside by about 1 Å, with its bonds whole. A small v is a vacancy.", "notes_with_values_in_HSE06_unless_they_name_another_method": ["Some of these results are doubtful; see the notes after them."], "band_gap_eV": {"HSE06": 8.11, "DD-r²SCAN": 10.15, "HISS": 9.45, "r²SCAN": 7.15}, "level_above_valence_band_eV": {"HSE06": 6.82, "DD-r²SCAN": 8.06, "HISS": 7.64, "r²SCAN": 5.99}, "distance_between_the_minima_u½Å": {"HSE06": 3.11, "DD-r²SCAN": 3.23, "HISS": 3.14, "r²SCAN": 3.01}, "longest_move_of_an_atom_Å": {"HSE06": 0.29, "DD-r²SCAN": 0.31, "HISS": 0.3, "r²SCAN": 0.28}, "part_of_each_relaxation_energy_from_ions_beyond_the_cell_eV": 0.39, "states": [{"charge": 1, "net_spin_μB": 0, "structure_in_HSE06": "One Cl lies on a 4-fold site of O, with 3 Al at 2.13 to 2.25 Å, 1 Ga at 2.31 Å and 7 O at 2.68 to 2.75 Å. One Ga lies on a 6-fold site of Al, with 5 O at 1.81 to 2.16 Å and 1 Cl at 2.31 Å. Those two atoms are 2.31 Å apart.", "relaxation_energy_eV": {"HSE06": 1.91, "DD-r²SCAN": 2.06, "HISS": 2.06, "r²SCAN": 1.85}, "phonon_energy_meV": {"HSE06": 39, "DD-r²SCAN": 40, "HISS": 41, "r²SCAN": 40}, "Huang_Rhys_factor": {"HSE06": 42.0, "DD-r²SCAN": 46.0, "HISS": 44.0, "r²SCAN": 41.0}}, {"charge": 0, "net_spin_μB": 1, "structure_in_HSE06": "One Cl lies on a 4-fold site of O, with 3 Al at 2.13 to 2.23 Å, 1 Ga at 2.43 Å and 5 O at 2.70 to 2.75 Å. One Ga lies 0.51 Å from a 6-fold site of Al, with 4 O at 1.90 to 2.42 Å and 1 Cl at 2.43 Å. Those two atoms are 2.43 Å apart.", "relaxation_is_a_rough_one_from_an_extended_curve_in": "HSE06, DD-r²SCAN and r²SCAN", "relaxation_energy_eV": {"HSE06": 1.66, "DD-r²SCAN": 1.89, "HISS": 1.85, "r²SCAN": 1.53}, "phonon_energy_meV": {"HSE06": 34, "DD-r²SCAN": 35, "HISS": 36, "r²SCAN": 35}, "Huang_Rhys_factor": {"HSE06": 40.0, "DD-r²SCAN": 46.0, "HISS": 44.0, "r²SCAN": 36.0}}], "electron_capture": {"reaction": "Cl_O–Ga_Al(+1) + e⁻ → Cl_O–Ga_Al(0)", "centre": "attractive", "energy_released_eV": {"HSE06": 1.3, "DD-r²SCAN": 2.09, "HISS": 1.8, "r²SCAN": 1.16}, "barrier_rests_on_an_extended_curve_in": "HSE06, DD-r²SCAN and r²SCAN", "barrier_on_the_curves_eV": {"HSE06": 0.02, "DD-r²SCAN": 0.01, "HISS": 0.0, "r²SCAN": 0.03}, "Marcus's_barrier_eV": {"HSE06": 0.03, "DD-r²SCAN": 0.0, "HISS": 0.0, "r²SCAN": 0.04}, "absorbed_light_that_frees_the_carrier_eV": {"HSE06": 3.2, "DD-r²SCAN": 4.15, "HISS": 3.86, "r²SCAN": 3.01}, "doubts_on_the_cross_section": "A value over 1.1e-13 cm² passes what s-wave scattering allows at 300 K, so it only shows that the capture is very fast.", "direct_multiphonon_cross_section_at_300_K_cm²": {"HSE06": 4.4e-13, "DD-r²SCAN": 8.4e-13, "HISS": 9.8e-13, "r²SCAN": 3.9e-13}, "its_range_among_the_hybrids_in_decades": 0.3, "in_HSE06": {"coupling_eV_per_u½Å": 0.098, "coupling_taken_at": "Cl_O–Ga_Al(0)", "Sommerfeld_factor_at_300_K": 10.0, "coefficient_at_300_K_cm³_per_s": 8.3e-06, "cross_section_cm²": {"150 K": 8.8e-13, "450 K": 2.9e-13}, "its_activation_energy_near_300_K_eV": -0.03}}, "hole_capture": {"reaction": "Cl_O–Ga_Al(0) + h⁺ → Cl_O–Ga_Al(+1)", "centre": "neutral", "energy_released_eV": {"HSE06": 6.82, "DD-r²SCAN": 8.06, "HISS": 7.64, "r²SCAN": 5.99}, "barrier_on_the_curves_eV": {"HSE06": "over 2.5", "DD-r²SCAN": "over 2.5", "HISS": "over 2.5", "r²SCAN": "over 2.5"}, "Marcus's_barrier_eV": {"HSE06": "over 2.5", "DD-r²SCAN": "over 2.5", "HISS": "over 2.5", "r²SCAN": "over 2.5"}, "emitted_light_eV": {"HSE06": 4.91, "DD-r²SCAN": 6.0, "HISS": 5.59, "r²SCAN": 4.14}, "its_width_at_0_K_eV": {"HSE06": 0.71, "DD-r²SCAN": 0.73, "HISS": 0.74, "r²SCAN": 0.71}, "doubts_on_the_cross_section": "In HSE06 the capture releases over three times its relaxation energy, where one vibration gives far too little, and other routes usually take over.", "direct_multiphonon_cross_section_at_300_K_cm²": {"HSE06": "under 1e-24", "DD-r²SCAN": "under 1e-24", "HISS": "under 1e-24", "r²SCAN": "under 1e-24"}, "in_HSE06": {"coupling_eV_per_u½Å": 0.0066, "coupling_taken_at": "Cl_O–Ga_Al(0)", "Sommerfeld_factor_at_300_K": 1.0}}, "agreement_between_methods": {"the_level_lies": {"in the gap's upper half": "HSE06, DD-r²SCAN, HISS and r²SCAN"}, "the_lower_barrier_on_the_curves_is": {"the electron's": "HSE06, DD-r²SCAN, HISS and r²SCAN"}, "the_electron's_capture_is": {"not inverted": "HSE06, HISS and r²SCAN", "inverted": "DD-r²SCAN"}, "the_hole's_capture_is": {"inverted": "HSE06, DD-r²SCAN, HISS and r²SCAN"}, "range_of_λ_among_the_hybrids_as_percent_of_its_mean": 10}, "atoms_in_HSE06": {"orbital_that_takes_the_carrier": "By Löwdin's projections at x = 0.5 and one k-point, which can make like atoms differ, it has 49% on Ga1 (mostly s), 8% on O3 (mostly p), 8% on O1 (mostly p) and 8% on O2 (mostly p), and 3% on the half of the atoms that is furthest from the defect.", "bonds_and_near_distances_that_change_most_Å_from_+1_to_0": ["O4–Ga1 2.064 → 2.422", "O5–Ga1 2.157 → 2.478", "Cl1–Ga1 2.306 → 2.432", "O3–Ga1 1.907 → 2.025", "Al2–O3 2.009 → 1.901", "O4–Al3 2.036 → 1.932"], "columns": "atom | place at x = 0, in Å from the defect's middle | move to x = 1, in Å | moments at x = 0 and 1, in μB | Bader charges likewise", "nearest_atoms": ["Cl1 | -0.45 -0.73 0.77 | 0.01 0.04 -0.04 | 0.00 0.05 | -0.87 -0.90", "Ga1 | 0.45 0.73 -0.77 | -0.02 -0.02 -0.29 | 0.00 0.40 | 2.01 1.44", "O1 | 1.34 2.16 -1.45 | 0.07 0.14 0.02 | 0.00 0.12 | -1.59 -1.62", "O2 | -1.33 0.78 -1.42 | -0.18 0.01 -0.01 | 0.00 0.10 | -1.60 -1.64", "O3 | 1.13 -0.91 -1.46 | 0.07 -0.20 -0.03 | 0.00 0.11 | -1.60 -1.64", "O4 | 1.82 0.70 0.77 | 0.06 0.03 0.11 | 0.00 0.03 | -1.64 -1.68", "Al1 | -2.33 -0.73 1.76 | 0.04 0.01 0.00 | 0.00 0.01 | 2.57 2.57", "Al2 | 0.48 -2.37 -0.25 | 0.01 0.00 -0.01 | 0.00 0.01 | 2.57 2.58", "O5 | -0.38 1.95 0.81 | -0.03 0.05 0.07 | 0.00 0.02 | -1.66 -1.69", "Al3 | 0.38 0.80 2.20 | 0.04 0.02 -0.07 | 0.00 0.01 | 2.58 2.58"]}, "curves_in_HSE06": {"columns": "x | Q in u½Å | the cell's energy in eV above its own minimum, of Cl_O–Ga_Al(+1) | of Cl_O–Ga_Al(0). Brackets mark a point that the curve leaves out, as one charge's electrons are changing their state there or before it, and a dash one that wasn't obtained.", "points": ["-1.08 | -3.36 | 2.636 | –", "-0.82 | -2.56 | 1.427 | –", "-0.56 | -1.74 | 0.622 | (2.044)", "-0.29 | -0.90 | 0.158 | (1.547)", "0.00 | 0.00 | 0.000 | (1.157)", "0.25 | 0.78 | 0.106 | 0.729", "0.50 | 1.55 | 0.407 | 0.337", "0.75 | 2.33 | 0.882 | 0.086", "1.00 | 3.11 | 1.511 | 0.000", "1.32 | 4.10 | 2.516 | 0.141", "1.66 | 5.17 | 3.800 | 0.595", "2.02 | 6.29 | 5.341 | 1.389", "2.41 | 7.50 | 7.193 | 2.584"]}, "host_crystal": {"primitive_cell_Å": ["-4.7596 0.0000 0.0000", "2.3798 -4.1219 0.0000", "-2.3798 1.3740 4.3321"], "supercell_matrix": [[-2, -3, -1], [0, 2, -1], [3, 0, -1]], "nearest_image_Å": 12.7, "means_over_directions_in_r²SCAN": {"optical_permittivity": 3.1, "static_permittivity": 10.1, "mean_longitudinal_optical_phonon_meV": 108}, "masses_of_one_band_and_valley_in_HSE06": {"electron": {"density_of_states": 0.38, "harmonic_mean": 0.38}, "hole": {"density_of_states": 2.1, "harmonic_mean": 0.9}}}, "notes_on_the_results": {"notes_with_values_in_HSE06_unless_they_name_another_method": ["Cl_O–Ga_Al(0) is never the lowest charge (a negative U), by at least 0.20 eV: +1 and -1 are equal at 6.62 eV from the valence band's edge."]}, "run_times": ["HSE06 relaxation and search for lower electronic states in our DFT code, 3 runs (190 atoms): 17 to 26 s each on one H100.", "HSE06 in our DFT code: both charges' relaxations, the points of both curves, and the searches for lower electronic states (190 atoms): 134 s on one H100.", "HSE06 relaxation of the perfect supercell, and band edges in the primitive cell, in our DFT code (190 atoms): 22 s on one H200.", "HSE06 electron–phonon couplings with the band edges in our DFT code (190 atoms): 103 s on one H100.", "DD-r²SCAN in our DFT code: both charges' relaxations, the points of both curves, and the searches for lower electronic states (190 atoms): 186 s on one H100.", "DD-r²SCAN relaxation of the perfect supercell, and band edges in the primitive cell, in our DFT code (190 atoms): 14 s on one H200.", "HISS in our DFT code: both charges' relaxations, the points of both curves, and the searches for lower electronic states (190 atoms): 175 s on one H100.", "HISS relaxation of the perfect supercell, and band edges in the primitive cell, in our DFT code (190 atoms): 28 s on one H200.", "r²SCAN in our DFT code: both charges' relaxations, the points of both curves, and the searches for lower electronic states (190 atoms): 490 s on 32 vCPUs (Intel Xeon 6975P-C).", "r²SCAN relaxation of the perfect supercell, and band edges in the primitive cell, in our DFT code (190 atoms): 12 s on 32 vCPUs (AMD EPYC)."]}